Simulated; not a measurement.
{"material": "NbSi₂ on AlAs(001)", "family": "semiconductors under one contact", "design": {"semiconductor": "AlAs", "face": "(001)", "contact": "NbSi2"}, "name": "NbSi₂ on AlAs(001)", "semiconductor": "AlAs", "semiconductor_face": "(001)", "contact": "NbSi2", "contact_structure": "CrSi₂ type", "contact_space_group": "P6_222", "spin": "none, so any magnetic order is left out", "terminating_element": null, "segregated_element": null, "method": "Periodic cells of alternating semiconductor and contact, each with two interfaces and its own orientation of the contact, which takes the strain. The learned potential PET-MAD chose each cell's endings and arrangement. Our DFT code then relaxed all but the semiconductor's middle in r²SCAN (PAW, 480 eV). A barrier joins r²SCAN's Fermi level to the bulk's HSE06 band edges through the electrostatic potential in that middle, with spin–orbit coupling in the valence edge. It and the interface energy are means of the cell's two interfaces. The interface energy is against the bulk semiconductor and the strained contact, whose strain energy is the learned potential's, at the chemical potentials given, which are in the middle of any range that is left free, and against the pure element for any added atoms. That with no reservoir has each cell at the potentials that favour it least, of those that the two crystals allow. A relaxation has settled once its forces are under 0.12 eV/Å and the next step promises under 0.03 eV, or once they are under 0.35 eV/Å and two steps have gained under 0.03 eV.", "check_against_measurements": {"summary": "The calculated electron barriers were compared with 84 published values, for cleanly laid metals and a few silicides on 16 semiconductors, and their difference between two semiconductors under one contact was 0.42 eV off (root mean square), or 0.38 eV without two partly finished cases. Diamond, SiC, GaN and ZnO were then set aside, as their barriers had been 0.6 to 1.2 eV off in separate checks of changing the contact, and on the other eleven it was 0.30 eV off, against 0.58 eV for predicting none, with barriers that were 0.16 eV too low on average, and nearly 0.4 eV on ZnS, ZnTe and CdTe. The difference between two contacts on one III–V crystal was worse than predicting none, and so was that between two nitrides or other such compounds on Si or Ge. On Ge, counting a later comparison, six of the seven contacts that were calculated under 0.35 eV measure 0.49 to 0.60. The ordered alloys, InAs, GaSb, AlSb, AlP, BP, BAs, BeTe, CdSe, the polar faces of CdS, compound contacts on any of these but Si and Ge, hole barriers, interface energies and the effect of changing the face are unchecked.", "properties": {"electron barrier": {"bar": "missed, with an error in a change of 0.42 eV, against a bar of 0.40 and 1.50 for predicting no change, once two partly finished cases are counted", "least_change_taken_as_resolved": "0.45 eV"}}, "failed": {"a barrier's change between two contacts on one III–V crystal": "an error in a change of 0.22 eV, against a bar of 0.40 and 0.17 for predicting no change", "a barrier's change between two nitrides or other such compounds on Si or Ge": "an error in a change of 0.36 eV, against a bar of 0.40 and 0.26 for predicting no change"}}, "notes": ["arsenic's chemical potential is against its layers as r²SCAN relaxed them, which lie much further apart than in grey arsenic", "every interface is clean and at 0 K; the search lets the outer 3 to 4 Å of each crystal mix, which for a reactive metal can take up most or all of the contact, as that may be only 11 Å thick", "the search is short and can miss the lowest arrangement, and the barriers have no image lowering or band bending", "the k-mesh is shifted to leave out the zone's centre, so states at a band's very edge aren't sampled; a negative barrier means that the Fermi level lies in the band, and its size is rough", "VASP supplied the band edges' small steps from the k-mesh to the true extrema, and the spin–orbit shift"], "caution": "Some of these results are doubtful; see the notes after them.", "electron_barrier_eV": 0.87, "hole_barrier_eV": 1.12, "hse06_band_gap_eV": 1.99, "interface_energy_J_per_m2": 1.6, "interface_energy_with_no_reservoir_J_per_m2": 2.03, "values_are": "means over the cells", "cells_without_a_result": 0, "barrier_standard_error_eV": 0.09, "barrier_standard_error_is": "from the difference between a cell's two interfaces", "chemical_potentials_against_the_elements_eV": {"Al": -0.63, "As": -0.63, "Nb": -0.8, "Si": -0.4}, "cells": [{"contact_face": "(10-10)", "contact_strains_percent": [3.9, -1.8], "area_angstrom2": 96.7, "formula": "Al48As54Nb33Si59", "electron_barrier_eV": 0.8, "hole_barrier_eV": 1.19, "interface_energy_J_per_m2": 1.4, "rough_electron_barriers_at_the_semiconductors_upper_and_lower_faces_from_the_field_in_its_middle_eV": [0.75, 0.85], "k_mesh": [4, 2, 1], "largest_force_eV_per_angstrom": 0.099, "relaxation_settled": true, "thickest_mixed_layer_angstrom": 0.0, "contact_atoms": 92, "contact_atoms_over_3.6_angstrom_from_the_semiconductors": 57, "structure_from_the_learned_potential": {"lattice_angstrom": [[8.028, 0.0, 0.0], [0.0, 12.041, 0.0], [-0.658, 2.005, 38.452]], "species": ["Si", "Si", "Si", "Si", "Si", "Si", "Nb", "Nb", "Nb", "Si", "Si", "Si", "Si", "Si", "Si", "Si", "Si", "Si", "Nb", "Nb", "Nb", "Nb", "Nb", "Nb", "Si", "Si", "As", "As", "As", "As", "As", "As", "Al", "Al", "Al", "Al", "Al", "Al", "As", "As", "As", "As", "As", "As", "Al", "Al", "Al", "Al", "Al", "Al", "As", "As", "As", "As", "As", "As", "Al", "Al", "Al", "Al", "Al", "Al", "As", "As", "As", "As", "As", "As", "Al", "Al", "Al", "Al", "Al", "Al", "As", "As", "As", "As", "As", "As", "Al", "Al", "Al", "Al", "Al", "Al", "As", "As", "As", "As", "As", "As", "Al", "Al", "Al", "Al", "Al", "Al", "As", "As", "As", "As", "As", "As", "Al", "Al", "Al", "Al", "Al", "Al", "As", "As", "As", "As", "As", "As", "Al", "Al", "Al", "Al", "Al", "Al", "As", "As", "As", "As", "As", "As", "Si", "Si", "Si", "Nb", "Nb", "Nb", "Nb", "Nb", "Nb", "Si", "Si", "Si", "Si", "Si", "Si", "Si", "Si", "Si", "Nb", "Nb", "Nb", "Si", "Si", "Si", "Si", "Si", "Si", "Si", "Si", "Si", "Nb", "Nb", "Nb", "Nb", "Nb", "Nb", "Si", "Si", "Si", "Si", "Si", "Si", "Si", "Si", "Si", "Nb", "Nb", "Nb", "Si", "Si", "Si", "Si", "Si", "Si", "Si", "Si", "Si", "Nb", "Nb", "Nb", "Nb", "Nb", "Nb", "Si", "Si", "Si"], "cartesian_positions_angstrom": [[0.828, 3.745, -15.868], [3.162, 8.306, -15.87], [3.496, 11.766, -15.85], [0.492, 0.28, -15.85], [6.176, 7.765, -15.859], [5.842, 4.285, -15.856], [3.332, 4.007, -15.196], [0.657, 8.042, -15.2], [6.008, 12.044, -15.155], [7.596, 5.671, -14.62], [4.423, 6.382, -14.622], [2.202, 1.687, -14.477], [1.792, 10.362, -14.482], [4.899, 9.685, -14.477], [7.123, 2.369, -14.475], [7.337, 10.031, -13.97], [4.685, 2.015, -13.97], [1.998, 6.025, -13.953], [0.815, 3.783, -13.174], [3.5, 11.765, -13.164], [3.177, 8.269, -13.177], [0.491, 0.279, -13.164], [6.176, 7.523, -13.168], [5.841, 4.527, -13.166], [3.304, 3.954, -12.496], [0.688, 8.09, -12.497], [4.141, 6.213, -11.515], [7.888, 5.836, -11.512], [4.038, 1.815, -11.379], [8.009, 10.23, -11.375], [3.989, 9.992, -11.298], [0.027, 2.05, -11.295], [2.005, 6.018, -10.09], [6.047, 1.974, -9.939], [5.996, 10.064, -9.942], [2.008, 1.957, -9.915], [2.008, 10.078, -9.916], [6.013, 6.02, -9.889], [2.041, 4.04, -8.591], [1.973, 7.996, -8.59], [6.042, 8.044, -8.522], [5.997, 3.996, -8.522], [6.019, 12.04, -8.496], [2.008, 12.038, -8.451], [3.993, 8.019, -7.136], [0.02, 4.022, -7.138], [3.999, 4.034, -7.092], [0.014, 8.008, -7.092], [4.019, 12.038, -7.062], [8.022, 0.003, -7.064], [4.011, 2.02, -5.679], [4.011, 6.036, -5.687], [4.012, 10.013, -5.687], [8.029, 2.028, -5.688], [8.03, 6.004, -5.687], [8.031, 10.021, -5.68], [6.021, 10.034, -4.257], [6.021, 2.007, -4.257], [6.021, 6.021, -4.257], [2.007, 10.034, -4.257], [2.007, 2.007, -4.257], [2.007, 6.021, -4.257], [6.021, 0.0, -2.838], [6.021, 4.014, -2.838], [6.021, 8.028, -2.838], [2.007, 12.041, -2.838], [2.007, 4.014, -2.838], [2.007, 8.028, -2.838], [0.0, 8.028, -1.419], [0.0, 0.0, -1.419], [0.0, 4.014, -1.419], [4.014, 8.028, -1.419], [4.014, 0.0, -1.419], [4.014, 4.014, -1.419], [0.0, 10.034, 0.0], [0.0, 2.007, 0.0], [0.0, 6.021, 0.0], [4.014, 10.034, 0.0], [4.014, 2.007, 0.0], [4.014, 6.021, 0.0], [2.007, 6.021, 1.419], [2.007, 10.034, 1.419], [2.007, 2.007, 1.419], [6.021, 6.021, 1.419], [6.021, 10.034, 1.419], [6.021, 2.007, 1.419], [2.007, 8.028, 2.838], [2.007, 0.0, 2.838], [2.007, 4.014, 2.838], [6.021, 8.028, 2.838], [6.021, 0.0, 2.838], [6.021, 4.014, 2.838], [4.014, 4.014, 4.257], [4.014, 8.028, 4.257], [4.014, 0.0, 4.257], [8.028, 4.014, 4.257], [8.028, 8.028, 4.257], [8.028, 0.0, 4.257], [4.032, 6.033, 5.685], [4.013, 10.034, 5.707], [3.997, 1.994, 5.684], [8.067, 6.024, 5.684], [8.027, 10.034, 5.684], [7.989, 2.003, 5.683], [6.054, 6.036, 7.069], [1.974, 1.993, 7.066], [2.041, 6.089, 7.111], [5.988, 1.942, 7.112], [6.034, 10.06, 7.116], [1.993, 10.012, 7.117], [2.038, 4.032, 8.459], [5.994, 3.996, 8.462], [1.844, 12.04, 8.488], [6.184, 8.031, 8.489], [5.9, 12.033, 8.639], [2.13, 8.038, 8.64], [0.004, 4.016, 9.789], [4.014, 4.008, 9.918], [3.784, 11.896, 9.988], [4.245, 8.172, 9.991], [0.083, 8.161, 10.047], [7.946, 11.921, 10.05], [3.253, 1.99, 11.315], [4.762, 6.03, 11.312], [0.305, 5.895, 11.357], [7.721, 2.141, 11.36], [2.508, 10.214, 11.476], [5.528, 9.859, 11.476], [0.003, 10.042, 11.808], [5.443, 2.047, 12.429], [2.58, 5.985, 12.427], [1.118, 0.368, 12.877], [6.911, 7.674, 12.876], [4.223, 11.734, 12.924], [3.806, 8.345, 12.923], [1.525, 3.595, 12.942], [6.5, 4.44, 12.941], [1.334, 8.028, 13.746], [6.694, 0.016, 13.751], [4.013, 4.02, 13.812], [5.521, 9.771, 14.333], [2.51, 10.307, 14.336], [5.184, 6.319, 14.353], [2.847, 1.718, 14.358], [0.182, 5.748, 14.375], [7.846, 2.289, 14.382], [0.001, 10.039, 14.956], [5.357, 2.019, 15.053], [2.669, 6.014, 15.05], [6.443, 4.395, 15.642], [1.094, 0.358, 15.621], [3.767, 8.397, 15.634], [1.586, 3.642, 15.649], [4.267, 11.682, 15.639], [6.938, 7.679, 15.62], [1.333, 8.04, 16.311], [4.016, 4.017, 16.349], [6.701, -0.002, 16.316], [0.215, 5.7, 17.067], [2.887, 1.677, 17.066], [5.572, 9.716, 17.045], [5.14, 6.358, 17.057], [7.811, 2.332, 17.073], [2.458, 10.366, 17.049], [2.676, 6.021, 17.85], [5.348, 2.009, 17.86], [8.027, 10.04, 17.814], [6.868, 7.763, 18.443], [1.512, 3.739, 18.474], [4.19, 11.768, 18.462], [6.514, 4.292, 18.473], [1.159, 0.272, 18.464], [3.838, 8.31, 18.449], [1.336, 8.032, 19.123], [4.012, 4.015, 19.15], [6.689, 0.003, 19.143], [5.107, 6.391, 19.761], [7.78, 2.376, 19.785], [2.436, 10.405, 19.764], [0.243, 5.657, 19.775], [2.924, 1.641, 19.783], [5.6, 9.674, 19.76], [0.007, 10.034, 20.45], [2.677, 6.028, 20.458], [5.354, 2.009, 20.492], [6.903, 7.704, 21.154], [1.548, 3.695, 21.192], [4.227, 11.716, 21.187], [3.801, 8.36, 21.154], [6.474, 4.343, 21.193], [1.125, 0.323, 21.187], [1.337, 8.029, 21.951], [4.011, 4.01, 21.949], [6.687, 0.006, 21.948]]}, "structure_relaxed_in_r2scan": {"lattice_angstrom": [[8.028, 0.0, 0.0], [0.0, 12.041, 0.0], [-0.658, 2.006, 38.485]], "species": ["Si", "Si", "Si", "Si", "Si", "Si", "Nb", "Nb", "Nb", "Si", "Si", "Si", "Si", "Si", "Si", "Si", "Si", "Si", "Nb", "Nb", "Nb", "Nb", "Nb", "Nb", "Si", "Si", "As", "As", "As", "As", "As", "As", "Al", "Al", "Al", "Al", "Al", "Al", "As", "As", "As", "As", "As", "As", "Al", "Al", "Al", "Al", "Al", "Al", "As", "As", "As", "As", "As", "As", "Al", "Al", "Al", "Al", "Al", "Al", "As", "As", "As", "As", "As", "As", "Al", "Al", "Al", "Al", "Al", "Al", "As", "As", "As", "As", "As", "As", "Al", "Al", "Al", "Al", "Al", "Al", "As", "As", "As", "As", "As", "As", "Al", "Al", "Al", "Al", "Al", "Al", "As", "As", "As", "As", "As", "As", "Al", "Al", "Al", "Al", "Al", "Al", "As", "As", "As", "As", "As", "As", "Al", "Al", "Al", "Al", "Al", "Al", "As", "As", "As", "As", "As", "As", "Si", "Si", "Si", "Nb", "Nb", "Nb", "Nb", "Nb", "Nb", "Si", "Si", "Si", "Si", "Si", "Si", "Si", "Si", "Si", "Nb", "Nb", "Nb", "Si", "Si", "Si", "Si", "Si", "Si", "Si", "Si", "Si", "Nb", "Nb", "Nb", "Nb", "Nb", "Nb", "Si", "Si", "Si", "Si", "Si", "Si", "Si", "Si", "Si", "Nb", "Nb", "Nb", "Si", "Si", "Si", "Si", "Si", "Si", "Si", "Si", "Si", "Nb", "Nb", "Nb", "Nb", "Nb", "Nb", "Si", "Si", "Si"], "cartesian_positions_angstrom": [[0.827, 3.736, -15.863], [3.168, 8.312, -15.865], [3.486, 11.769, -15.85], [0.511, 0.277, -15.848], [6.176, 7.738, -15.867], [5.85, 4.307, -15.864], [3.337, 4.002, -15.208], [0.66, 8.044, -15.211], [6.012, 12.043, -15.166], [7.613, 5.68, -14.62], [4.413, 6.367, -14.622], [2.207, 1.663, -14.467], [1.792, 10.382, -14.467], [4.935, 9.659, -14.499], [7.09, 2.384, -14.493], [7.352, 10.048, -13.999], [4.674, 1.999, -13.997], [1.998, 6.024, -13.97], [0.816, 3.772, -13.194], [3.571, 11.758, -13.188], [3.182, 8.277, -13.196], [0.428, 0.287, -13.186], [6.183, 7.553, -13.187], [5.844, 4.493, -13.184], [3.278, 3.995, -12.485], [0.719, 8.055, -12.484], [4.147, 6.225, -11.509], [7.883, 5.825, -11.509], [4.042, 1.817, -11.376], [7.995, 10.231, -11.372], [3.952, 9.994, -11.285], [0.057, 2.051, -11.283], [2.002, 6.023, -10.111], [6.062, 1.985, -9.95], [5.974, 10.06, -9.951], [2.03, 1.981, -9.893], [1.98, 10.065, -9.892], [6.015, 6.024, -9.892], [2.039, 4.062, -8.576], [1.971, 7.983, -8.575], [6.036, 8.048, -8.52], [6.001, 3.998, -8.522], [6.018, 12.043, -8.504], [2.006, 12.044, -8.448], [3.991, 8.022, -7.137], [0.019, 4.022, -7.138], [4.003, 4.034, -7.095], [0.007, 8.011, -7.095], [4.02, 12.039, -7.071], [8.018, 0.006, -7.073], [4.012, 2.019, -5.675], [4.013, 6.037, -5.68], [4.014, 10.017, -5.681], [8.027, 2.027, -5.681], [8.027, 6.007, -5.68], [8.029, 10.026, -5.675], [6.021, 10.034, -4.257], [6.021, 2.007, -4.257], [6.021, 6.021, -4.257], [2.007, 10.034, -4.257], [2.007, 2.007, -4.257], [2.007, 6.021, -4.257], [6.021, 0.0, -2.838], [6.021, 4.014, -2.838], [6.021, 8.028, -2.838], [2.007, 12.041, -2.838], [2.007, 4.014, -2.838], [2.007, 8.028, -2.838], [0.0, 8.028, -1.419], [0.0, 0.0, -1.419], [0.0, 4.014, -1.419], [4.014, 8.028, -1.419], [4.014, 0.0, -1.419], [4.014, 4.014, -1.419], [0.0, 10.034, 0.0], [0.0, 2.007, 0.0], [0.0, 6.021, 0.0], [4.014, 10.034, 0.0], [4.014, 2.007, 0.0], [4.014, 6.021, 0.0], [2.007, 6.021, 1.419], [2.007, 10.034, 1.419], [2.007, 2.007, 1.419], [6.021, 6.021, 1.419], [6.021, 10.034, 1.419], [6.021, 2.007, 1.419], [2.007, 8.028, 2.838], [2.007, 0.0, 2.838], [2.007, 4.014, 2.838], [6.021, 8.028, 2.838], [6.021, 0.0, 2.838], [6.021, 4.014, 2.838], [4.014, 4.014, 4.257], [4.014, 8.028, 4.257], [4.014, 0.0, 4.257], [8.028, 4.014, 4.257], [8.028, 8.028, 4.257], [8.028, 0.0, 4.257], [4.04, 6.034, 5.676], [4.014, 10.035, 5.7], [3.988, 1.994, 5.676], [8.071, 6.028, 5.667], [8.028, 10.035, 5.684], [7.984, 2.001, 5.667], [6.066, 6.052, 7.065], [1.961, 1.979, 7.064], [2.042, 6.088, 7.102], [5.986, 1.942, 7.102], [6.03, 10.056, 7.126], [1.998, 10.017, 7.126], [2.018, 4.028, 8.423], [6.01, 4.003, 8.423], [1.818, 12.039, 8.508], [6.21, 8.035, 8.508], [5.868, 12.032, 8.627], [2.161, 8.041, 8.626], [0.0, 4.017, 9.783], [4.014, 4.016, 9.84], [3.758, 11.93, 10.002], [4.27, 8.144, 10.002], [0.142, 8.216, 10.068], [7.887, 11.859, 10.07], [3.326, 2.066, 11.277], [4.706, 5.964, 11.275], [0.285, 5.903, 11.341], [7.745, 2.133, 11.345], [2.523, 10.203, 11.493], [5.508, 9.874, 11.494], [0.002, 10.037, 11.831], [5.441, 2.075, 12.483], [2.587, 5.962, 12.475], [1.152, 0.321, 12.899], [6.878, 7.713, 12.898], [4.206, 11.73, 12.959], [3.824, 8.344, 12.955], [1.503, 3.572, 12.93], [6.53, 4.46, 12.928], [1.329, 8.027, 13.768], [6.702, 0.008, 13.773], [4.018, 4.017, 13.813], [5.52, 9.782, 14.342], [2.512, 10.293, 14.345], [5.186, 6.299, 14.349], [2.846, 1.734, 14.355], [0.165, 5.755, 14.384], [7.869, 2.277, 14.389], [0.001, 10.038, 14.99], [5.358, 2.006, 15.093], [2.675, 6.025, 15.085], [6.45, 4.382, 15.64], [1.105, 0.345, 15.638], [3.767, 8.385, 15.66], [1.58, 3.65, 15.642], [4.266, 11.691, 15.663], [6.929, 7.687, 15.635], [1.326, 8.039, 16.356], [4.013, 4.016, 16.38], [6.707, -0.005, 16.361], [0.207, 5.708, 17.062], [2.888, 1.688, 17.064], [5.578, 9.711, 17.049], [5.141, 6.344, 17.057], [7.826, 2.32, 17.068], [2.456, 10.366, 17.051], [2.676, 6.02, 17.862], [5.354, 2.01, 17.868], [8.03, 10.04, 17.852], [6.868, 7.758, 18.453], [1.509, 3.739, 18.488], [4.192, 11.76, 18.483], [6.522, 4.296, 18.488], [1.169, 0.276, 18.477], [3.838, 8.312, 18.46], [1.337, 8.027, 19.159], [4.013, 4.014, 19.166], [6.698, 0.008, 19.167], [5.108, 6.388, 19.781], [7.784, 2.372, 19.804], [2.436, 10.394, 19.782], [0.244, 5.664, 19.791], [2.923, 1.645, 19.798], [5.6, 9.676, 19.776], [0.002, 10.039, 20.476], [2.68, 6.02, 20.482], [5.354, 2.008, 20.508], [6.912, 7.71, 21.174], [1.548, 3.704, 21.212], [4.22, 11.724, 21.203], [3.8, 8.352, 21.171], [6.487, 4.334, 21.209], [1.132, 0.312, 21.209], [1.342, 8.027, 21.971], [4.016, 4.024, 21.957], [6.691, -0.004, 21.958]]}}, {"contact_face": "(10-10)", "contact_strains_percent": [3.9, -1.8], "area_angstrom2": 96.7, "formula": "Al48As54Nb33Si58", "electron_barrier_eV": 0.84, "hole_barrier_eV": 1.15, "interface_energy_J_per_m2": 1.54, "rough_electron_barriers_at_the_semiconductors_upper_and_lower_faces_from_the_field_in_its_middle_eV": [0.79, 0.89], "k_mesh": [4, 2, 1], "largest_force_eV_per_angstrom": 0.033, "relaxation_settled": true, "thickest_mixed_layer_angstrom": 0.0, "contact_atoms": 91, "contact_atoms_over_3.6_angstrom_from_the_semiconductors": 58, "structure_from_the_learned_potential": {"lattice_angstrom": [[8.028, 0.0, 0.0], [0.0, 12.041, 0.0], [2.872, 1.932, 38.398]], "species": ["Nb", "Nb", "Nb", "Si", "Si", "Si", "Si", "Si", "Si", "Si", "Si", "Nb", "Nb", "Nb", "Nb", "Nb", "Nb", "Si", "Si", "As", "As", "As", "As", "As", "As", "Al", "Al", "Al", "Al", "Al", "Al", "As", "As", "As", "As", "As", "As", "Al", "Al", "Al", "Al", "Al", "Al", "As", "As", "As", "As", "As", "As", "Al", "Al", "Al", "Al", "Al", "Al", "As", "As", "As", "As", "As", "As", "Al", "Al", "Al", "Al", "Al", "Al", "As", "As", "As", "As", "As", "As", "Al", "Al", "Al", "Al", "Al", "Al", "As", "As", "As", "As", "As", "As", "Al", "Al", "Al", "Al", "Al", "Al", "As", "As", "As", "As", "As", "As", "Al", "Al", "Al", "Al", "Al", "Al", "As", "As", "As", "As", "As", "As", "Al", "Al", "Al", "Al", "Al", "Al", "As", "As", "As", "As", "As", "As", "Si", "Si", "Si", "Nb", "Nb", "Nb", "Nb", "Nb", "Nb", "Si", "Si", "Si", "Si", "Si", "Si", "Si", "Si", "Si", "Nb", "Nb", "Nb", "Si", "Si", "Si", "Si", "Si", "Si", "Si", "Si", "Si", "Nb", "Nb", "Nb", "Nb", "Nb", "Nb", "Si", "Si", "Si", "Si", "Si", "Si", "Si", "Si", "Si", "Nb", "Nb", "Nb", "Si", "Si", "Si", "Si", "Si", "Si", "Si", "Si", "Si", "Nb", "Nb", "Nb", "Nb", "Nb", "Nb", "Si", "Si", "Si", "Si", "Si", "Si", "Si", "Si", "Si"], "cartesian_positions_angstrom": [[5.334, 2.063, -15.223], [2.667, 9.983, -15.223], [8.016, 6.022, -15.138], [5.239, 9.715, -14.489], [2.765, 2.33, -14.484], [7.793, 1.74, -14.484], [0.211, 10.303, -14.484], [2.461, 5.775, -14.421], [5.548, 6.268, -14.413], [1.393, 8.056, -13.874], [6.606, 3.991, -13.87], [4.115, 4.339, -13.128], [3.889, 7.708, -13.126], [6.975, 8.333, -13.114], [1.026, 3.715, -13.116], [1.422, 0.367, -13.091], [6.579, 11.669, -13.089], [4.308, 1.134, -13.037], [3.691, 10.902, -13.038], [8.03, 6.022, -11.712], [0.1, 10.125, -11.475], [7.923, 1.922, -11.474], [4.118, 9.578, -11.188], [3.908, 2.465, -11.187], [4.015, 6.021, -11.172], [6.172, 5.978, -10.04], [1.857, 6.059, -10.041], [1.837, 2.0, -9.909], [6.191, 10.041, -9.91], [2.019, 9.988, -9.909], [6.003, 2.049, -9.91], [6.111, 7.986, -8.549], [1.917, 4.053, -8.547], [2.015, 12.025, -8.527], [6.01, 0.014, -8.526], [6.056, 4.047, -8.508], [1.973, 7.991, -8.508], [4.046, 8.011, -7.157], [3.982, 4.031, -7.156], [8.027, 0.0, -7.099], [4.012, -0.0, -7.08], [8.017, 4.019, -7.054], [0.011, 8.023, -7.055], [4.01, 2.027, -5.699], [4.014, 6.02, -5.703], [4.018, 10.013, -5.699], [8.029, 1.996, -5.671], [8.027, 6.021, -5.649], [8.026, 10.045, -5.671], [6.021, 10.034, -4.257], [6.021, 2.007, -4.257], [6.021, 6.021, -4.257], [2.007, 10.034, -4.257], [2.007, 2.007, -4.257], [2.007, 6.021, -4.257], [6.021, 0.0, -2.838], [6.021, 4.014, -2.838], [6.021, 8.028, -2.838], [2.007, 12.041, -2.838], [2.007, 4.014, -2.838], [2.007, 8.028, -2.838], [0.0, 8.028, -1.419], [0.0, 0.0, -1.419], [0.0, 4.014, -1.419], [4.014, 8.028, -1.419], [4.014, 0.0, -1.419], [4.014, 4.014, -1.419], [0.0, 10.034, 0.0], [0.0, 2.007, 0.0], [0.0, 6.021, 0.0], [4.014, 10.034, 0.0], [4.014, 2.007, 0.0], [4.014, 6.021, 0.0], [2.007, 6.021, 1.419], [2.007, 10.034, 1.419], [2.007, 2.007, 1.419], [6.021, 6.021, 1.419], [6.021, 10.034, 1.419], [6.021, 2.007, 1.419], [2.007, 8.028, 2.838], [2.007, 0.0, 2.838], [2.007, 4.014, 2.838], [6.021, 8.028, 2.838], [6.021, 0.0, 2.838], [6.021, 4.014, 2.838], [4.014, 4.014, 4.257], [4.014, 8.028, 4.257], [4.014, 0.0, 4.257], [8.028, 4.014, 4.257], [8.028, 8.028, 4.257], [8.028, 0.0, 4.257], [4.016, 6.024, 5.668], [4.041, 10.035, 5.683], [3.981, 2.008, 5.714], [8.076, 6.031, 5.66], [8.049, 10.03, 5.734], [7.964, 1.993, 5.666], [6.053, 6.032, 7.01], [1.919, 2.003, 7.073], [2.034, 6.068, 7.107], [5.996, 1.935, 7.133], [2.072, 10.011, 7.134], [6.013, 10.058, 7.145], [6.0, 4.028, 8.427], [6.108, 7.987, 8.468], [1.975, 0.009, 8.49], [1.848, 4.043, 8.486], [2.172, 8.008, 8.649], [5.949, 12.028, 8.693], [3.933, 3.964, 9.703], [7.883, 4.409, 9.934], [0.096, 8.208, 9.966], [0.01, 11.835, 10.052], [4.268, 7.749, 10.108], [3.85, 0.165, 10.13], [1.84, 10.329, 11.407], [6.556, 9.66, 11.434], [7.205, 6.326, 11.44], [1.209, 1.584, 11.45], [4.529, 2.322, 11.445], [3.86, 5.594, 11.499], [0.193, 3.682, 12.261], [5.566, 11.866, 12.328], [2.823, 8.153, 12.325], [5.298, 7.62, 12.84], [3.092, 0.279, 12.872], [0.367, 8.286, 12.899], [8.024, 11.627, 12.908], [5.732, 4.289, 12.947], [2.691, 3.611, 12.966], [1.525, 5.944, 13.685], [6.872, 1.932, 13.72], [4.203, 9.969, 13.727], [7.115, 6.333, 14.351], [1.766, 10.357, 14.373], [1.294, 1.538, 14.383], [6.641, 9.573, 14.374], [4.452, 2.334, 14.397], [3.955, 5.558, 14.402], [0.192, 3.938, 14.974], [2.854, 7.963, 14.99], [5.542, 11.965, 15.003], [5.346, 7.682, 15.647], [8.03, 11.696, 15.671], [2.68, 3.667, 15.674], [5.728, 4.221, 15.667], [0.369, 8.222, 15.659], [3.058, 0.204, 15.671], [1.521, 5.946, 16.265], [4.2, 9.96, 16.283], [6.884, 1.944, 16.283], [6.66, 9.629, 17.064], [1.311, 1.604, 17.074], [3.982, 5.62, 17.079], [7.087, 6.278, 17.06], [1.74, 10.293, 17.071], [4.424, 2.263, 17.079], [0.189, 3.944, 17.795], [2.86, 7.957, 17.785], [5.541, 11.966, 17.793], [0.432, 8.324, 18.475], [3.109, 0.293, 18.485], [5.785, 4.309, 18.485], [5.292, 7.588, 18.477], [7.97, 11.605, 18.486], [2.62, 3.576, 18.486], [1.522, 5.952, 19.099], [4.201, 9.956, 19.103], [6.876, 1.934, 19.116], [6.698, 9.685, 19.79], [1.338, 1.665, 19.8], [4.017, 5.676, 19.804], [7.053, 6.228, 19.788], [1.706, 10.236, 19.801], [4.387, 2.206, 19.804], [2.86, 7.954, 20.414], [5.528, 11.969, 20.407], [0.195, 3.942, 20.407], [7.987, 11.642, 21.201], [2.655, 3.607, 21.186], [5.306, 7.623, 21.184], [0.416, 8.286, 21.184], [3.066, 0.26, 21.186], [5.765, 4.265, 21.202], [1.513, 5.954, 21.933], [4.21, 9.958, 21.93], [6.877, 1.934, 21.952], [1.806, 10.318, 22.593], [4.475, 2.282, 22.641], [7.114, 6.35, 22.591], [6.639, 9.561, 22.596], [1.25, 1.589, 22.644], [3.918, 5.593, 22.593]]}, "structure_relaxed_in_r2scan": {"lattice_angstrom": [[8.028, 0.0, 0.0], [0.0, 12.041, 0.0], [2.874, 1.941, 38.424]], "species": ["Nb", "Nb", "Nb", "Si", "Si", "Si", "Si", "Si", "Si", "Si", "Si", "Nb", "Nb", "Nb", "Nb", "Nb", "Nb", "Si", "Si", "As", "As", "As", "As", "As", "As", "Al", "Al", "Al", "Al", "Al", "Al", "As", "As", "As", "As", "As", "As", "Al", "Al", "Al", "Al", "Al", "Al", "As", "As", "As", "As", "As", "As", "Al", "Al", "Al", "Al", "Al", "Al", "As", "As", "As", "As", "As", "As", "Al", "Al", "Al", "Al", "Al", "Al", "As", "As", "As", "As", "As", "As", "Al", "Al", "Al", "Al", "Al", "Al", "As", "As", "As", "As", "As", "As", "Al", "Al", "Al", "Al", "Al", "Al", "As", "As", "As", "As", "As", "As", "Al", "Al", "Al", "Al", "Al", "Al", "As", "As", "As", "As", "As", "As", "Al", "Al", "Al", "Al", "Al", "Al", "As", "As", "As", "As", "As", "As", "Si", "Si", "Si", "Nb", "Nb", "Nb", "Nb", "Nb", "Nb", "Si", "Si", "Si", "Si", "Si", "Si", "Si", "Si", "Si", "Nb", "Nb", "Nb", "Si", "Si", "Si", "Si", "Si", "Si", "Si", "Si", "Si", "Nb", "Nb", "Nb", "Nb", "Nb", "Nb", "Si", "Si", "Si", "Si", "Si", "Si", "Si", "Si", "Si", "Nb", "Nb", "Nb", "Si", "Si", "Si", "Si", "Si", "Si", "Si", "Si", "Si", "Nb", "Nb", "Nb", "Nb", "Nb", "Nb", "Si", "Si", "Si", "Si", "Si", "Si", "Si", "Si", "Si"], "cartesian_positions_angstrom": [[5.344, 2.051, -15.269], [2.662, 9.989, -15.265], [8.019, 6.018, -15.112], [5.247, 9.726, -14.505], [2.76, 2.311, -14.502], [7.815, 1.737, -14.506], [0.191, 10.301, -14.508], [2.484, 5.787, -14.435], [5.527, 6.251, -14.436], [1.397, 8.07, -13.958], [6.61, 3.968, -13.952], [4.101, 4.342, -13.108], [3.91, 7.696, -13.109], [6.957, 8.317, -13.141], [1.052, 3.722, -13.14], [1.454, 0.402, -13.092], [6.554, 11.634, -13.09], [4.318, 1.13, -13.082], [3.691, 10.909, -13.083], [8.026, 6.022, -11.718], [0.046, 10.099, -11.47], [7.975, 1.94, -11.466], [4.115, 9.628, -11.195], [3.908, 2.414, -11.193], [4.015, 6.021, -11.149], [6.19, 5.983, -10.028], [1.837, 6.059, -10.03], [1.856, 1.99, -9.882], [6.168, 10.052, -9.882], [1.994, 10.004, -9.94], [6.029, 2.037, -9.938], [6.095, 7.991, -8.542], [1.931, 4.052, -8.543], [2.013, 12.011, -8.512], [6.011, 0.03, -8.512], [6.059, 4.032, -8.514], [1.967, 8.009, -8.515], [4.035, 8.01, -7.155], [3.991, 4.032, -7.155], [8.026, 0.0, -7.094], [4.012, -0.0, -7.078], [8.02, 4.017, -7.06], [0.007, 8.024, -7.06], [4.009, 2.03, -5.695], [4.013, 6.021, -5.699], [4.018, 10.012, -5.694], [8.03, 1.999, -5.667], [8.027, 6.021, -5.65], [8.025, 10.042, -5.667], [6.021, 10.034, -4.257], [6.021, 2.007, -4.257], [6.021, 6.021, -4.257], [2.007, 10.034, -4.257], [2.007, 2.007, -4.257], [2.007, 6.021, -4.257], [6.021, 0.0, -2.838], [6.021, 4.014, -2.838], [6.021, 8.028, -2.838], [2.007, 12.041, -2.838], [2.007, 4.014, -2.838], [2.007, 8.028, -2.838], [0.0, 8.028, -1.419], [0.0, 0.0, -1.419], [0.0, 4.014, -1.419], [4.014, 8.028, -1.419], [4.014, 0.0, -1.419], [4.014, 4.014, -1.419], [0.0, 10.034, 0.0], [0.0, 2.007, 0.0], [0.0, 6.021, 0.0], [4.014, 10.034, 0.0], [4.014, 2.007, 0.0], [4.014, 6.021, 0.0], [2.007, 6.021, 1.419], [2.007, 10.034, 1.419], [2.007, 2.007, 1.419], [6.021, 6.021, 1.419], [6.021, 10.034, 1.419], [6.021, 2.007, 1.419], [2.007, 8.028, 2.838], [2.007, 0.0, 2.838], [2.007, 4.014, 2.838], [6.021, 8.028, 2.838], [6.021, 0.0, 2.838], [6.021, 4.014, 2.838], [4.014, 4.014, 4.257], [4.014, 8.028, 4.257], [4.014, 0.0, 4.257], [8.028, 4.014, 4.257], [8.028, 8.028, 4.257], [8.028, 0.0, 4.257], [4.007, 6.024, 5.667], [4.038, 10.035, 5.678], [3.989, 2.006, 5.698], [8.057, 6.032, 5.66], [8.04, 10.031, 5.719], [7.973, 1.992, 5.661], [6.037, 6.042, 7.035], [1.935, 1.994, 7.07], [2.017, 6.05, 7.109], [6.0, 1.945, 7.127], [2.059, 10.009, 7.124], [6.012, 10.053, 7.144], [5.997, 4.024, 8.426], [6.1, 8.005, 8.502], [1.97, -0.001, 8.492], [1.842, 4.023, 8.476], [2.164, 8.009, 8.621], [5.94, 12.032, 8.675], [3.924, 3.958, 9.711], [7.879, 4.34, 9.96], [0.122, 8.187, 9.988], [-0.018, 11.906, 10.057], [4.227, 7.751, 10.119], [3.85, 0.194, 10.135], [1.781, 10.352, 11.392], [6.579, 9.637, 11.453], [7.224, 6.313, 11.45], [1.237, 1.597, 11.446], [4.536, 2.34, 11.453], [3.846, 5.596, 11.494], [0.185, 3.733, 12.304], [5.566, 11.921, 12.342], [2.84, 8.06, 12.334], [5.329, 7.623, 12.874], [3.092, 0.276, 12.865], [0.383, 8.293, 12.908], [8.018, 11.646, 12.91], [5.735, 4.316, 12.948], [2.679, 3.586, 12.961], [1.525, 5.938, 13.665], [6.876, 1.938, 13.708], [4.206, 9.973, 13.732], [7.136, 6.322, 14.357], [1.769, 10.322, 14.338], [1.286, 1.575, 14.362], [6.638, 9.603, 14.348], [4.461, 2.33, 14.381], [3.95, 5.563, 14.392], [0.19, 3.947, 14.992], [2.87, 7.954, 14.999], [5.541, 11.976, 15.011], [5.362, 7.677, 15.646], [8.038, 11.703, 15.659], [2.689, 3.656, 15.657], [5.72, 4.246, 15.654], [0.371, 8.238, 15.646], [3.05, 0.209, 15.657], [1.527, 5.949, 16.284], [4.202, 9.964, 16.291], [6.883, 1.949, 16.303], [6.676, 9.651, 17.064], [1.323, 1.62, 17.07], [3.987, 5.63, 17.083], [7.092, 6.277, 17.072], [1.732, 10.284, 17.061], [4.417, 2.263, 17.079], [0.19, 3.947, 17.789], [2.865, 7.958, 17.781], [5.542, 11.975, 17.779], [0.434, 8.312, 18.48], [3.113, 0.289, 18.479], [5.793, 4.308, 18.483], [5.293, 7.606, 18.477], [7.968, 11.619, 18.484], [2.624, 3.587, 18.481], [1.531, 5.953, 19.097], [4.201, 9.968, 19.099], [6.879, 1.942, 19.114], [6.704, 9.682, 19.785], [1.353, 1.667, 19.795], [4.03, 5.679, 19.8], [7.053, 6.244, 19.79], [1.702, 10.239, 19.787], [4.378, 2.212, 19.8], [2.866, 7.961, 20.412], [5.532, 11.973, 20.411], [0.2, 3.946, 20.403], [7.993, 11.641, 21.22], [2.667, 3.621, 21.21], [5.317, 7.633, 21.206], [0.412, 8.288, 21.205], [3.06, 0.258, 21.205], [5.772, 4.278, 21.226], [1.52, 5.967, 21.919], [4.21, 9.957, 21.914], [6.879, 1.936, 21.9], [1.781, 10.297, 22.608], [4.48, 2.301, 22.66], [7.108, 6.348, 22.636], [6.65, 9.574, 22.638], [1.252, 1.581, 22.659], [3.947, 5.618, 22.608]]}}, {"contact_face": "(0001)", "contact_strains_percent": [0.4, -3.4], "area_angstrom2": 96.7, "formula": "Al48As50Nb41Si80", "electron_barrier_eV": 0.97, "hole_barrier_eV": 1.03, "interface_energy_J_per_m2": 1.85, "rough_electron_barriers_at_the_semiconductors_upper_and_lower_faces_from_the_field_in_its_middle_eV": [0.72, 1.21], "k_mesh": [4, 2, 1], "largest_force_eV_per_angstrom": 0.101, "relaxation_settled": true, "thickest_mixed_layer_angstrom": 0.2, "contact_atoms": 121, "contact_atoms_over_3.6_angstrom_from_the_semiconductors": 90, "structure_from_the_learned_potential": {"lattice_angstrom": [[-8.028, 0.0, 0.0], [-4.014, -12.041, 0.0], [-0.085, -3.029, 41.115]], "species": ["Si", "Si", "Si", "Si", "Si", "Nb", "Si", "Si", "Si", "Nb", "Nb", "Nb", "Nb", "Si", "Si", "Si", "Si", "Si", "Si", "Nb", "Nb", "Si", "Nb", "Si", "Nb", "Si", "Si", "Si", "Si", "Nb", "As", "As", "Al", "Al", "Al", "Al", "Al", "Al", "As", "As", "As", "As", "As", "As", "Al", "Al", "Al", "Al", "Al", "Al", "As", "As", "As", "As", "As", "As", "Al", "Al", "Al", "Al", "Al", "Al", "As", "As", "As", "As", "As", "As", "Al", "Al", "Al", "Al", "Al", "Al", "As", "As", "As", "As", "As", "As", "Al", "Al", "Al", "Al", "Al", "Al", "As", "As", "As", "As", "As", "As", "Al", "Al", "Al", "Al", "Al", "Al", "As", "As", "As", "As", "As", "As", "Al", "Al", "Al", "Al", "Al", "Al", "As", "As", "As", "As", "As", "As", "Al", "Al", "Al", "Al", "Al", "Al", "As", "As", "As", "As", "Nb", "As", "As", "Si", "Si", "Si", "Si", "Nb", "Nb", "Nb", "Nb", "Si", "Si", "Si", "Si", "Si", "Si", "Nb", "Nb", "Nb", "Nb", "Nb", "Nb", "Si", "Si", "Si", "Si", "Si", "Si", "Si", "Si", "Si", "Si", "Si", "Si", "Si", "Si", "Si", "Si", "Si", "Si", "Si", "Si", "Nb", "Nb", "Nb", "Nb", "Nb", "Si", "Si", "Si", "Si", "Si", "Nb", "Nb", "Nb", "Nb", "Nb", "Si", "Si", "Si", "Si", "Si", "Nb", "Nb", "Nb", "Nb", "Nb", "Si", "Si", "Si", "Si", "Si", "Si", "Si", "Si", "Si", "Si", "Si", "Si", "Si", "Si", "Si", "Si", "Si", "Si", "Si", "Si", "Nb", "Nb", "Nb", "Nb", "Nb"], "cartesian_positions_angstrom": [[-7.32, -4.998, -14.501], [-8.742, -2.658, -14.494], [-8.729, -7.496, -14.475], [-3.291, -7.438, -14.474], [-4.74, -5.038, -14.482], [-2.001, -5.038, -14.525], [-7.329, -0.165, -14.461], [-3.294, -2.626, -14.466], [-4.745, -0.229, -14.459], [-6.037, -2.624, -14.508], [-6.027, -7.444, -14.5], [-10.032, -9.857, -14.474], [-2.009, -0.213, -14.473], [-7.287, -9.85, -14.417], [-4.75, -9.852, -14.417], [-9.496, -6.361, -12.395], [-6.555, -1.29, -12.377], [-6.533, -6.05, -12.386], [-1.503, -1.624, -12.378], [-8.031, -3.839, -12.309], [-4.004, -6.211, -12.271], [-10.756, -8.596, -12.26], [-8.046, -8.66, -12.247], [-5.286, -8.581, -12.241], [-4.029, -1.47, -12.249], [-5.296, -3.82, -12.251], [-2.734, -3.864, -12.247], [-6.776, -11.084, -12.182], [-9.309, -11.067, -12.184], [-3.99, -11.01, -12.177], [-8.002, -6.36, -10.584], [-8.062, -1.321, -10.576], [-5.543, -10.142, -10.014], [-10.478, -10.118, -9.987], [-5.474, -1.958, -9.943], [-2.575, -5.991, -9.931], [-5.411, -6.11, -9.9], [-2.616, -1.847, -9.892], [-5.938, -4.021, -8.604], [-2.086, -3.948, -8.601], [-10.119, -8.067, -8.579], [-5.936, -8.127, -8.557], [-9.978, -12.021, -8.466], [-6.08, -11.977, -8.429], [-8.025, -4.013, -7.221], [-8.034, -8.042, -7.2], [-8.022, -0.048, -7.091], [-4.013, -3.994, -7.069], [-4.007, -8.084, -7.042], [-8.04, -11.957, -7.001], [-8.028, -6.019, -5.761], [-8.026, -2.06, -5.7], [-4.013, -6.029, -5.675], [-4.015, -1.981, -5.658], [-8.031, -9.953, -5.646], [-4.01, -10.089, -5.651], [-6.021, -10.034, -4.257], [-6.021, -6.021, -4.257], [-10.034, -10.034, -4.257], [-2.007, -6.021, -4.257], [-2.007, -2.007, -4.257], [-6.021, -2.007, -4.257], [-6.021, -8.028, -2.838], [-6.021, -4.014, -2.838], [-10.034, -8.028, -2.838], [-2.007, -4.014, -2.838], [-2.007, 0.0, -2.838], [-6.021, 0.0, -2.838], [-4.014, -12.041, -1.419], [-4.014, -8.028, -1.419], [-8.028, -12.041, -1.419], [-8.028, -8.028, -1.419], [-8.028, -4.014, -1.419], [-4.014, -4.014, -1.419], [-4.014, -10.034, 0.0], [-4.014, -6.021, 0.0], [-8.028, -10.034, 0.0], [-8.028, -6.021, 0.0], [-8.028, -2.007, 0.0], [-4.014, -2.007, 0.0], [-6.021, -2.007, 1.419], [-10.034, -10.034, 1.419], [-2.007, -2.007, 1.419], [-6.021, -10.034, 1.419], [-6.021, -6.021, 1.419], [-2.007, -6.021, 1.419], [-10.034, -12.041, 2.838], [-10.034, -8.028, 2.838], [-6.021, -12.041, 2.838], [-6.021, -8.028, 2.838], [-6.021, -4.014, 2.838], [-2.007, -4.014, 2.838], [-4.014, -4.014, 4.257], [-8.028, -12.041, 4.257], [-8.028, -4.014, 4.257], [-4.014, -12.041, 4.257], [-4.014, -8.028, 4.257], [-8.028, -8.028, 4.257], [-4.027, -2.005, 5.645], [-8.029, -10.031, 5.703], [-8.044, -2.009, 5.637], [-3.993, -10.025, 5.718], [-3.996, -6.033, 5.72], [-8.03, -6.023, 5.703], [-6.042, -1.958, 7.015], [-2.018, -2.049, 7.021], [-6.019, -9.978, 7.127], [-6.022, -6.078, 7.129], [-10.012, -10.014, 7.166], [-10.013, -6.039, 7.165], [-6.052, -3.95, 8.395], [-2.016, -0.058, 8.405], [-2.047, -3.974, 8.549], [-6.059, -0.039, 8.547], [-6.133, -8.03, 8.612], [-9.845, -8.026, 8.67], [-3.962, -7.987, 9.732], [-3.976, -0.151, 9.829], [-7.996, -3.9, 9.85], [-4.131, -3.918, 9.866], [-0.102, -0.057, 9.898], [-9.026, -8.068, 11.114], [-7.752, -5.891, 11.206], [-7.738, -10.265, 11.224], [-4.368, -5.89, 11.234], [-4.312, -10.072, 11.25], [-6.149, -8.043, 11.38], [-8.078, -1.998, 11.464], [-4.079, -2.026, 11.54], [-8.882, -5.568, 13.298], [-8.886, -10.433, 13.323], [-3.29, -5.707, 13.332], [-11.332, -10.541, 13.348], [-6.12, -5.674, 13.352], [-6.089, -10.427, 13.354], [-2.056, -3.146, 13.384], [-6.133, -0.921, 13.389], [-7.552, -8.135, 13.471], [-4.943, -3.316, 13.483], [-4.714, -7.964, 13.49], [-0.761, -0.683, 13.497], [-3.253, -0.742, 13.492], [-7.436, -3.37, 13.502], [-10.142, -8.071, 13.627], [-8.132, -6.837, 15.602], [-4.094, -4.444, 15.61], [-4.096, -9.28, 15.611], [-8.124, -11.671, 15.62], [-8.117, -2.033, 15.619], [-6.751, -9.209, 15.603], [-5.479, -6.901, 15.605], [-9.49, -4.462, 15.608], [-2.731, -1.989, 15.615], [-5.473, -2.084, 15.617], [-10.755, -11.658, 15.628], [-6.743, -4.432, 15.652], [-5.478, -11.676, 15.656], [-2.746, -6.769, 15.69], [-9.48, -9.354, 15.688], [-1.454, -1.977, 17.834], [-9.481, -11.621, 17.83], [-5.463, -9.2, 17.832], [-9.48, -6.8, 17.828], [-5.461, -4.388, 17.825], [-2.742, -4.499, 17.824], [-6.756, -2.102, 17.836], [-6.761, -11.733, 17.832], [-10.773, -9.32, 17.832], [-6.768, -6.92, 17.831], [-8.121, -4.443, 17.843], [-4.104, -2.038, 17.822], [-4.103, -11.675, 17.85], [-8.112, -9.264, 17.844], [-4.116, -6.852, 17.844], [-4.832, -3.242, 20.027], [-0.822, -0.838, 20.034], [-8.846, -10.473, 20.031], [-4.834, -8.063, 20.032], [-8.85, -5.648, 20.03], [-2.099, -3.244, 20.033], [-6.111, -0.839, 20.034], [-6.111, -10.472, 20.033], [-10.126, -8.061, 20.029], [-6.112, -5.651, 20.03], [-7.386, -3.243, 20.035], [-3.374, -0.84, 20.034], [-11.398, -10.473, 20.037], [-7.386, -8.06, 20.036], [-3.374, -5.648, 20.032], [-4.103, -4.447, 22.224], [-8.118, -2.04, 22.224], [-8.118, -11.675, 22.225], [-4.104, -9.266, 22.22], [-8.118, -6.856, 22.217], [-9.475, -4.504, 22.238], [-5.459, -2.099, 22.242], [-5.462, -11.732, 22.242], [-9.475, -9.325, 22.234], [-5.46, -6.914, 22.232], [-2.744, -1.982, 22.247], [-10.773, -11.617, 22.241], [-6.758, -9.208, 22.238], [-2.745, -6.796, 22.233], [-6.757, -4.388, 22.238], [-1.447, -1.978, 24.446], [-9.478, -11.627, 24.437], [-5.461, -9.206, 24.431], [-9.478, -6.794, 24.416], [-5.46, -4.38, 24.434], [-2.745, -4.508, 24.447], [-6.755, -2.097, 24.435], [-6.761, -11.749, 24.443], [-10.772, -9.341, 24.425], [-6.756, -6.917, 24.419], [-8.118, -4.443, 24.455], [-4.101, -2.041, 24.467], [-4.105, -11.679, 24.461], [-8.117, -9.272, 24.45], [-4.103, -6.856, 24.448]]}, "structure_relaxed_in_r2scan": {"lattice_angstrom": [[-8.028, 0.0, 0.0], [-4.014, -12.041, 0.0], [-0.108, -3.031, 41.125]], "species": ["Si", "Si", "Si", "Si", "Si", "Nb", "Si", "Si", "Si", "Nb", "Nb", "Nb", "Nb", "Si", "Si", "Si", "Si", "Si", "Si", "Nb", "Nb", "Si", "Nb", "Si", "Nb", "Si", "Si", "Si", "Si", "Nb", "As", "As", "Al", "Al", "Al", "Al", "Al", "Al", "As", "As", "As", "As", "As", "As", "Al", "Al", "Al", "Al", "Al", "Al", "As", "As", "As", "As", "As", "As", "Al", "Al", "Al", "Al", "Al", "Al", "As", "As", "As", "As", "As", "As", "Al", "Al", "Al", "Al", "Al", "Al", "As", "As", "As", "As", "As", "As", "Al", "Al", "Al", "Al", "Al", "Al", "As", "As", "As", "As", "As", "As", "Al", "Al", "Al", "Al", "Al", "Al", "As", "As", "As", "As", "As", "As", "Al", "Al", "Al", "Al", "Al", "Al", "As", "As", "As", "As", "As", "As", "Al", "Al", "Al", "Al", "Al", "Al", "As", "As", "As", "As", "Nb", "As", "As", "Si", "Si", "Si", "Si", "Nb", "Nb", "Nb", "Nb", "Si", "Si", "Si", "Si", "Si", "Si", "Nb", "Nb", "Nb", "Nb", "Nb", "Nb", "Si", "Si", "Si", "Si", "Si", "Si", "Si", "Si", "Si", "Si", "Si", "Si", "Si", "Si", "Si", "Si", "Si", "Si", "Si", "Si", "Nb", "Nb", "Nb", "Nb", "Nb", "Si", "Si", "Si", "Si", "Si", "Nb", "Nb", "Nb", "Nb", "Nb", "Si", "Si", "Si", "Si", "Si", "Nb", "Nb", "Nb", "Nb", "Nb", "Si", "Si", "Si", "Si", "Si", "Si", "Si", "Si", "Si", "Si", "Si", "Si", "Si", "Si", "Si", "Si", "Si", "Si", "Si", "Si", "Nb", "Nb", "Nb", "Nb", "Nb"], "cartesian_positions_angstrom": [[-7.303, -5.012, -14.513], [-8.738, -2.649, -14.505], [-8.71, -7.49, -14.493], [-3.287, -7.446, -14.468], [-4.721, -5.03, -14.468], [-1.978, -5.04, -14.53], [-7.336, -0.167, -14.477], [-3.293, -2.641, -14.448], [-4.73, -0.223, -14.45], [-6.038, -2.629, -14.521], [-6.014, -7.441, -14.512], [-10.021, -9.855, -14.477], [-1.998, -0.212, -14.465], [-7.272, -9.864, -14.4], [-4.735, -9.837, -14.395], [-9.534, -6.412, -12.416], [-6.521, -1.253, -12.407], [-6.479, -6.042, -12.408], [-1.531, -1.643, -12.376], [-8.018, -3.835, -12.358], [-3.991, -6.212, -12.29], [-10.728, -8.654, -12.246], [-8.029, -8.638, -12.273], [-5.306, -8.558, -12.202], [-4.026, -1.477, -12.276], [-5.311, -3.798, -12.237], [-2.703, -3.895, -12.231], [-6.783, -11.129, -12.127], [-9.301, -11.006, -12.153], [-3.99, -11.037, -12.203], [-8.005, -6.284, -10.664], [-8.043, -1.358, -10.634], [-5.552, -10.152, -10.041], [-10.492, -10.091, -10.0], [-5.492, -1.996, -9.959], [-2.566, -5.941, -9.944], [-5.409, -6.156, -9.909], [-2.619, -1.8, -9.882], [-5.934, -4.048, -8.593], [-2.082, -3.914, -8.585], [-10.135, -8.041, -8.576], [-5.964, -8.152, -8.546], [-9.963, -12.022, -8.483], [-6.061, -11.957, -8.399], [-8.021, -4.013, -7.211], [-8.053, -8.033, -7.196], [-7.997, -0.053, -7.093], [-4.012, -3.992, -7.059], [-4.022, -8.084, -7.044], [-8.038, -11.954, -7.0], [-8.031, -6.018, -5.748], [-8.021, -2.059, -5.692], [-4.014, -6.03, -5.669], [-4.017, -1.979, -5.652], [-8.036, -9.95, -5.643], [-4.006, -10.088, -5.65], [-6.021, -10.034, -4.257], [-6.021, -6.021, -4.257], [-10.034, -10.034, -4.257], [-2.007, -6.021, -4.257], [-2.007, -2.007, -4.257], [-6.021, -2.007, -4.257], [-6.021, -8.028, -2.838], [-6.021, -4.014, -2.838], [-10.034, -8.028, -2.838], [-2.007, -4.014, -2.838], [-2.007, 0.0, -2.838], [-6.021, 0.0, -2.838], [-4.014, -12.041, -1.419], [-4.014, -8.028, -1.419], [-8.028, -12.041, -1.419], [-8.028, -8.028, -1.419], [-8.028, -4.014, -1.419], [-4.014, -4.014, -1.419], [-4.014, -10.034, 0.0], [-4.014, -6.021, 0.0], [-8.028, -10.034, 0.0], [-8.028, -6.021, 0.0], [-8.028, -2.007, 0.0], [-4.014, -2.007, 0.0], [-6.021, -2.007, 1.419], [-10.034, -10.034, 1.419], [-2.007, -2.007, 1.419], [-6.021, -10.034, 1.419], [-6.021, -6.021, 1.419], [-2.007, -6.021, 1.419], [-10.034, -12.041, 2.838], [-10.034, -8.028, 2.838], [-6.021, -12.041, 2.838], [-6.021, -8.028, 2.838], [-6.021, -4.014, 2.838], [-2.007, -4.014, 2.838], [-4.014, -4.014, 4.257], [-8.028, -12.041, 4.257], [-8.028, -4.014, 4.257], [-4.014, -12.041, 4.257], [-4.014, -8.028, 4.257], [-8.028, -8.028, 4.257], [-4.014, -1.999, 5.653], [-8.019, -10.031, 5.696], [-8.039, -2.006, 5.633], [-3.992, -10.028, 5.713], [-3.986, -6.027, 5.713], [-8.014, -6.015, 5.697], [-6.041, -1.953, 7.015], [-2.001, -2.022, 7.039], [-6.013, -9.983, 7.132], [-6.005, -6.054, 7.131], [-10.005, -10.004, 7.156], [-9.999, -6.026, 7.158], [-6.036, -3.929, 8.411], [-1.996, -0.042, 8.451], [-2.023, -3.96, 8.541], [-6.08, -0.026, 8.534], [-6.125, -8.017, 8.594], [-9.827, -8.015, 8.642], [-3.94, -7.928, 9.698], [-4.011, -0.141, 9.811], [-7.989, -3.889, 9.87], [-4.093, -3.924, 9.87], [-0.072, 0.021, 9.969], [-8.996, -8.065, 11.079], [-7.74, -5.902, 11.186], [-7.74, -10.275, 11.227], [-4.31, -5.915, 11.206], [-4.159, -9.911, 11.291], [-6.164, -8.047, 11.379], [-8.077, -1.978, 11.444], [-4.118, -2.018, 11.606], [-8.908, -5.601, 13.271], [-8.916, -10.455, 13.324], [-3.272, -5.734, 13.306], [-11.366, -10.602, 13.419], [-6.154, -5.708, 13.352], [-6.094, -10.401, 13.365], [-2.028, -3.162, 13.451], [-6.19, -0.935, 13.46], [-7.586, -8.168, 13.45], [-5.044, -3.37, 13.438], [-4.767, -7.957, 13.516], [-0.767, -0.69, 13.479], [-3.178, -0.731, 13.447], [-7.472, -3.408, 13.486], [-10.198, -8.136, 13.594], [-8.158, -6.87, 15.584], [-4.091, -4.447, 15.567], [-4.098, -9.284, 15.61], [-8.14, -11.706, 15.582], [-8.13, -2.05, 15.601], [-6.758, -9.217, 15.596], [-5.506, -6.889, 15.609], [-9.488, -4.504, 15.597], [-2.755, -2.012, 15.59], [-5.47, -2.1, 15.589], [-10.77, -11.665, 15.645], [-6.738, -4.444, 15.632], [-5.505, -11.698, 15.65], [-2.751, -6.795, 15.663], [-9.494, -9.369, 15.672], [-1.462, -1.99, 17.826], [-9.488, -11.627, 17.826], [-5.477, -9.214, 17.831], [-9.49, -6.805, 17.825], [-5.463, -4.404, 17.817], [-2.746, -4.512, 17.808], [-6.765, -2.112, 17.826], [-6.776, -11.736, 17.826], [-10.782, -9.338, 17.834], [-6.777, -6.923, 17.825], [-8.125, -4.458, 17.828], [-4.114, -2.047, 17.795], [-4.119, -11.685, 17.844], [-8.12, -9.275, 17.835], [-4.126, -6.867, 17.83], [-4.837, -3.25, 20.025], [-0.832, -0.852, 20.036], [-8.857, -10.48, 20.033], [-4.843, -8.073, 20.03], [-8.856, -5.66, 20.026], [-2.107, -3.252, 20.024], [-6.119, -0.848, 20.026], [-6.124, -10.479, 20.028], [-10.134, -8.069, 20.021], [-6.117, -5.659, 20.022], [-7.398, -3.249, 20.03], [-3.388, -0.849, 20.03], [-11.411, -10.478, 20.031], [-7.397, -8.069, 20.032], [-3.384, -5.654, 20.024], [-4.113, -4.454, 22.228], [-8.126, -2.049, 22.237], [-8.126, -11.686, 22.231], [-4.113, -9.277, 22.223], [-8.126, -6.859, 22.219], [-9.489, -4.508, 22.229], [-5.47, -2.102, 22.234], [-5.474, -11.738, 22.237], [-9.489, -9.327, 22.227], [-5.47, -6.915, 22.222], [-2.749, -1.998, 22.242], [-10.781, -11.629, 22.231], [-6.763, -9.218, 22.228], [-2.755, -6.81, 22.224], [-6.763, -4.399, 22.228], [-1.453, -1.976, 24.466], [-9.486, -11.624, 24.448], [-5.466, -9.199, 24.442], [-9.489, -6.79, 24.421], [-5.465, -4.372, 24.45], [-2.762, -4.516, 24.462], [-6.76, -2.099, 24.448], [-6.773, -11.762, 24.456], [-10.784, -9.355, 24.44], [-6.763, -6.933, 24.42], [-8.125, -4.446, 24.45], [-4.112, -2.042, 24.462], [-4.112, -11.69, 24.459], [-8.127, -9.275, 24.441], [-4.112, -6.86, 24.446]]}}], "notes_on_the_results": {"notes": ["in cells 1 and 2 the two interfaces together are rich in the semiconductor's anions, as the search could choose among a face's endings and add atoms; a real contact with fewer to draw on could have another barrier", "the search could add or remove atoms at the chemical potentials given, as if from a reservoir, and the interface energy includes what that gained; had the two crystals been their only source, with pure elements left over, the same cells would give 2.03 J/m², or less if those elements reacted in turn"]}, "run_times": ["structure search with the learned potential PET-MAD, 3 runs (193 to 219 atoms): 1,066 to 1,431 s each on 16 vCPUs (AMD EPYC).", "r²SCAN relaxation in our DFT code, 3 runs (193 to 219 atoms): 241 to 913 s each on 16 vCPUs (AMD EPYC).", "r²SCAN single point in our DFT code (194 atoms): 771 s on 16 vCPUs (AMD EPYC).", "r²SCAN single point in our DFT code, 2 runs (193 to 219 atoms): 195 to 201 s each on 16 vCPUs (AMD EPYC)."]}